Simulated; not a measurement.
{"material": "amorphous Si₇₁Ca₂₉ oxynitride with 44% N", "family": "silicate glasses and oxynitrides", "design": {"base": "Si", "second": "Ca", "second_percent": 29, "third": null, "third_percent": 0, "fourth": null, "fourth_percent": 0, "nitrogen": 44}, "nominal_atomic_percent": {"Ca": 12.08, "N": 25.68, "O": 32.68, "Si": 29.56}, "method": "One cell of this glass, which learned potentials quenched from the melt and DFT then relaxed. One cell's values scatter about the glass's. Springs kept the hot anions from pairing. So fast a quench leaves more disorder than a real glass has, and the composition may really crystallise or unmix. VASP then calculated the cells in r²SCAN+rVV10 at one k-point, without spin. A cell counts as relaxed if no force is over 0.15 eV/Å. A learned potential proposes how the ions follow a strain or a field, and directions in which it slides are pinned. That can leave one cell's modulus a fifth too high. The moduli are Voigt's averages, an upper bound. Neighbours are counted within 1.32 times the cation's usual distance to its three nearest anions, and their means are over the cations. The mean bond length averages each kind of bond's median. The formation energy is from the elements' crystals and molecules, whose runs had their own cutoff and k-meshes, with no correction. The electrons' responses are plain r²SCAN's. The spectrum is of independent electrons on a finer mesh, with the empty bands raised by HSE06's shift. Tauc's line is fitted where α is 30,000 to 200,000 per cm, and no gap is given where it ends well below the cells' lowest transitions. The index is at 633 nm, from ε∞ in a finite field, with that spectrum's dispersion.", "check_against_measurements": {"summary": "Against measurements on dense films and bulk glasses of oxides and oxynitrides, this method's mean error, and its root-mean-square error in a change, were: density 1% low and 5% (45 cases); Young's modulus 18% low and 21% (29 cases); index 1% high and 3% (34 cases); dielectric constant κ 3% low and 37% (76 cases); Tauc gap 13% low and 23% (31 cases, and 1 with no value). Over amorphous materials of all sorts, they were 1% high and 2% for 50 bond lengths, and 1% high and 13% for 53 coordination numbers. No formation energy or thermal conductivity was compared.", "properties": {"density": {"bar": "met", "least_change_taken_as_resolved": "12%"}, "Young's modulus": {"bar": "missed, with an error in a change of 21% (23% among films), against a bar of 11% and 64% for predicting no change", "least_change_taken_as_resolved": "26%"}, "refractive index": {"bar": "missed, with an error in a change of 4.1% among films, against a bar of 3.5% and 19% for predicting no change", "least_change_taken_as_resolved": "7%"}, "dielectric constant κ": {"bar": "missed, with an error in a change of 37% (45% among films), against a bar of 15% and 90% for predicting no change", "least_change_taken_as_resolved": "45%"}, "Tauc gap": {"bar": "missed, with an error in a change of 23%, against a bar of 9% and 39% for predicting no change", "least_change_taken_as_resolved": "26%"}, "mean bond length": {"bar": "missed, with an error in a change of 2.7% among films, against a bar of 2% and 22% for predicting no change", "least_change_taken_as_resolved": "4%"}, "mean coordination number": {"bar": "missed, with an error in a change of 13% (15% among films), against a bar of 10% and 69% for predicting no change", "least_change_taken_as_resolved": "17%"}}}, "atoms_in_the_cell": {"Ca": 13, "N": 26, "O": 34, "Si": 30}, "density_g_per_cm3": 2.859, "youngs_modulus_gpa": 112.763, "mean_coordination": 4.558, "mean_bond_length_angstrom": 2.003, "formation_energy_ev_per_atom": -2.229, "static_dielectric_constant": 9.903, "refractive_index": 1.81, "tauc_gap_ev": 4.737, "bulk_modulus_gpa": 79.718, "shear_modulus_gpa": 44.597, "electronic_dielectric_constant": 3.194, "hse06_gap_between_levels_at_gamma_ev": 3.628, "failures": [], "structure_from_the_learned_potential": {"cubic_cell_side_angstrom": 10.986, "positions_angstrom": {"Ca": [[2.254, 3.537, 6.166], [6.947, 8.615, 4.794], [4.84, 4.299, 4.437], [7.717, 2.194, 5.291], [8.179, 2.554, 1.92], [4.794, 0.636, 4.77], [8.09, 6.018, 10.093], [1.896, 4.758, 1.383], [4.182, 9.711, 7.469], [5.864, 10.471, 1.833], [0.021, 10.256, 0.966], [10.606, 3.492, 9.124], [5.041, 7.446, 2.31]], "N": [[9.027, 5.768, 3.037], [5.936, 0.533, 7.264], [2.857, 10.608, 5.332], [0.313, 6.577, 2.418], [8.922, 9.878, 10.929], [6.415, 3.221, 0.42], [1.856, 3.913, 8.663], [8.601, 10.282, 7.975], [2.536, 10.611, 10.507], [0.941, 1.494, 9.208], [4.16, 5.545, 8.825], [10.886, 3.557, 6.856], [8.026, 9.374, 2.576], [9.597, 5.542, 8.08], [6.66, 6.174, 4.559], [1.334, 2.512, 2.414], [4.065, 8.074, 10.166], [3.992, 3.759, 2.079], [8.383, 10.572, 5.051], [4.452, 7.502, 6.881], [6.583, 8.332, 0.517], [10.143, 2.526, 4.379], [9.937, 0.626, 2.501], [0.025, 10.122, 6.019], [2.066, 8.048, 5.483], [4.733, 9.143, 4.063]], "O": [[7.323, 1.1, 9.637], [8.399, 4.566, 5.938], [4.032, 9.419, 1.375], [5.372, 2.777, 6.086], [10.38, 8.007, 4.458], [3.442, 2.389, 4.244], [10.739, 7.808, 7.046], [1.896, 8.982, 3.153], [6.251, 7.118, 9.053], [6.075, 9.698, 9.088], [3.551, 1.054, 1.85], [9.128, 7.942, 9.063], [0.057, 9.878, 9.458], [5.125, 0.816, 10.81], [5.595, 2.797, 8.86], [6.299, 5.404, 7.186], [2.024, 10.436, 7.801], [8.173, 7.22, 6.551], [2.277, 5.982, 10.332], [2.945, 6.645, 2.228], [4.794, 5.65, 0.403], [3.122, 2.33, 10.504], [1.954, 6.385, 7.549], [3.234, 5.445, 5.474], [10.672, 5.641, 5.272], [9.061, 7.338, 0.823], [1.148, 1.504, 6.084], [7.237, 3.648, 3.638], [6.415, 5.364, 2.056], [9.531, 1.329, 6.718], [7.219, 0.911, 3.12], [1.623, 8.389, 0.706], [3.461, 1.919, 7.814], [9.906, 4.914, 0.448]], "Si": [[9.438, 7.145, 7.676], [3.065, 9.184, 4.425], [5.819, 8.395, 10.048], [1.526, 10.918, 6.254], [1.714, 7.65, 2.224], [9.398, 9.562, 9.376], [3.045, 2.441, 2.676], [3.896, 6.367, 10.286], [3.058, 9.089, 0.189], [3.529, 0.92, 0.215], [9.367, 10.69, 6.397], [5.238, 6.431, 7.877], [1.325, 10.885, 9.216], [10.954, 1.839, 3.119], [7.354, 5.84, 6.045], [5.13, 2.031, 7.497], [8.156, 8.795, 0.989], [2.452, 5.408, 8.721], [8.532, 10.819, 3.345], [9.941, 4.836, 6.542], [7.026, 10.938, 8.446], [9.836, 6.097, 1.54], [7.419, 5.24, 3.376], [10.657, 2.235, 5.929], [2.36, 2.399, 9.032], [10.344, 6.47, 3.923], [6.111, 2.073, 10.222], [0.382, 8.456, 5.704], [5.351, 4.293, 1.225], [2.977, 6.834, 6.29]]}}, "structure_relaxed_by_dft": {"cubic_cell_side_angstrom": 10.968, "positions_angstrom": {"Ca": [[2.272, 3.513, 6.172], [6.927, 8.623, 4.813], [4.833, 4.288, 4.423], [7.7, 2.183, 5.286], [8.177, 2.562, 1.942], [4.772, 0.654, 4.742], [8.067, 5.994, 10.084], [1.909, 4.751, 1.367], [4.179, 9.69, 7.428], [5.863, 10.44, 1.846], [0.022, 10.234, 0.966], [10.576, 3.49, 9.109], [5.052, 7.423, 2.314]], "N": [[9.017, 5.747, 3.033], [5.922, 0.534, 7.252], [2.863, 10.583, 5.327], [0.309, 6.582, 2.409], [8.92, 9.868, 10.926], [6.436, 3.228, 0.414], [1.836, 3.904, 8.657], [8.588, 10.266, 7.964], [2.538, 10.597, 10.489], [0.93, 1.49, 9.199], [4.146, 5.526, 8.81], [10.881, 3.56, 6.843], [8.019, 9.342, 2.584], [9.568, 5.529, 8.067], [6.648, 6.18, 4.549], [1.332, 2.514, 2.397], [4.061, 8.062, 10.139], [3.997, 3.75, 2.073], [8.366, 10.56, 5.048], [4.446, 7.48, 6.86], [6.569, 8.323, 0.523], [10.123, 2.538, 4.359], [9.932, 0.611, 2.505], [0.029, 10.105, 6.008], [2.051, 8.028, 5.465], [4.731, 9.139, 4.046]], "O": [[7.319, 1.103, 9.616], [8.396, 4.568, 5.907], [4.024, 9.412, 1.37], [5.352, 2.779, 6.073], [10.338, 8.0, 4.458], [3.415, 2.399, 4.246], [10.709, 7.803, 7.051], [1.893, 8.982, 3.135], [6.235, 7.096, 9.044], [6.071, 9.681, 9.07], [3.557, 1.046, 1.87], [9.093, 7.928, 9.068], [0.065, 9.841, 9.43], [5.128, 0.816, 10.809], [5.583, 2.796, 8.85], [6.292, 5.38, 7.176], [2.032, 10.429, 7.787], [8.143, 7.219, 6.554], [2.266, 5.978, 10.319], [2.948, 6.64, 2.216], [4.792, 5.649, 0.407], [3.116, 2.323, 10.504], [1.946, 6.369, 7.531], [3.224, 5.425, 5.459], [10.68, 5.638, 5.259], [9.033, 7.312, 0.813], [1.145, 1.503, 6.053], [7.2, 3.642, 3.641], [6.417, 5.362, 2.047], [9.514, 1.337, 6.7], [7.223, 0.91, 3.107], [1.621, 8.371, 0.69], [3.451, 1.918, 7.806], [9.869, 4.878, 0.452]], "Si": [[9.409, 7.136, 7.681], [3.057, 9.169, 4.408], [5.811, 8.381, 10.031], [1.529, 10.903, 6.241], [1.712, 7.645, 2.21], [9.383, 9.549, 9.367], [3.039, 2.442, 2.672], [3.893, 6.355, 10.265], [3.058, 9.072, 0.179], [3.526, 0.91, 0.231], [9.356, 10.676, 6.388], [5.228, 6.408, 7.862], [1.322, 10.865, 9.204], [10.94, 1.835, 3.112], [7.34, 5.835, 6.036], [5.116, 2.03, 7.486], [8.144, 8.779, 0.991], [2.436, 5.396, 8.711], [8.528, 10.789, 3.344], [9.936, 4.838, 6.526], [7.017, 10.922, 8.429], [9.819, 6.08, 1.534], [7.408, 5.236, 3.377], [10.639, 2.244, 5.912], [2.352, 2.396, 9.033], [10.327, 6.463, 3.914], [6.108, 2.07, 10.211], [0.372, 8.439, 5.701], [5.356, 4.288, 1.217], [2.967, 6.818, 6.271]]}}, "run_times": ["melt and quench on the learned potential PET-MAD-S 1.6 (with VASP's single points, to correct its pressure), 6 runs (101 to 103 atoms): 7,093 to 7,779 s each on 4 vCPUs (AMD EPYC).", "r²SCAN+rVV10 relaxation in VASP, 6 runs (101 to 103 atoms): 370 to 867 s each on 16 vCPUs (AMD EPYC, Intel Xeon).", "r²SCAN response to a field in VASP, 4 runs (101 to 103 atoms): 1,043 to 2,042 s each on 16 vCPUs (AMD EPYC).", "r²SCAN+rVV10 force constants in VASP, 4 runs (101 to 103 atoms): 428 to 794 s each on 16 vCPUs (AMD EPYC, Intel Xeon).", "r²SCAN+rVV10 elastic constants in VASP, 6 runs (101 to 103 atoms): 669 to 1,490 s each on 16 vCPUs (AMD EPYC, Intel Xeon).", "HSE06 levels in VASP, 4 runs (101 to 103 atoms): 130 to 276 s each on 16 vCPUs (AMD EPYC).", "r²SCAN optical spectrum in VASP, 4 runs (101 to 103 atoms): 634 to 1,739 s each on 16 vCPUs (AMD EPYC).", "r²SCAN response to a field in VASP (again, by damped steps, as the Born charges had missed their sum rule) (101 atoms): 2,476 s on 16 vCPUs (AMD EPYC)."]}